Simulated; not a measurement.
{"formula": "FeP2O7", "space_group": "P2_1/m", "property": "lattice thermal conductivity", "of": {"temperature_K": 600}, "method": {"name": "the phonons' Boltzmann equation by relaxation times, with three-phonon and isotope scattering but none by electrons or spins, and wave-like tunnelling between branches, on forces from r²SCAN+U", "program": "The DFT code and phono3py 4.13, with our own scripts for the force constants", "known_error": "In our tests near 300 K, some in PBEsol, crystals that were too anharmonic for this method or had imaginary modes came out at 0.3 to 4 times the measured value."}, "notes": ["The crystal is taken as perfectly ordered, and any mixing of its elements on one kind of site, as in a solid solution, would usually lower the conductivity, and greatly if their masses differ widely.", "The forces are those of the ferromagnetic state that was calculated, at 0 K. Heat that the spins carry is left out, and so is their scattering of phonons. That scattering would lower the lattice's part, above all where the spins are disordered. In r²SCAN+U the crystal has no gap, or one of under 0.1 eV. Heat that electrons carry, which is most of a good metal's, is left out, and so is their scattering of phonons. In our test, InAs, InSb and black phosphorus, whose calculated gaps are under 0.1 eV, came within 13% of their measured conductivities. Cu, TiC and θ-TaN came within 15% of the lattice's part in published calculations that have that scattering, but W was 4 times as high. Al was about 2 to 3.5 times as high as published even without it. TiN, HfN, TaC and NbC, which were checked for their high values, were 4 to 9 times as high as published lattice parts.", "An element's sites are numbered in the order in which the structure lists them.", "The supercells' electrons are smeared by 0.2 eV, which weakens any anomaly that comes from the Fermi surface.", "Wavevectors q are in the reciprocal axes of the conventional cell.", "The remaining notes are on the crystal's structure and ground state.", "r²SCAN+U can choose the wrong magnetic order, or give one to a crystal that really has none."], "caution": "Some of these results are doubtful; see the notes after them.", "values": {"conductivity_W_per_m_K": null}, "structure": {"cell": {"a": 6.749, "b": 5.28, "c": 8.37, "beta": 108.99}, "sites": [["Fe", "2e", 0.2041, 0.25, 0.2724], ["P", "2e", 0.1178, 0.25, 0.8408], ["P", "2e", 0.4456, 0.25, 0.6833], ["O", "2e", 0.1371, 0.25, 0.0244], ["O", "2e", 0.2618, 0.25, 0.5215], ["O", "2e", 0.3526, 0.25, 0.8364], ["O", "4f", 0.0126, 0.0138, 0.7485], ["O", "4f", 0.4205, 0.5152, 0.2941]], "relaxed_in": "r²SCAN+U (U = 2.5 eV on Fe)", "starting_structure": "a calculated one from the Alexandria database"}, "ground_state": {"method": "r²SCAN+U", "program": "dft", "energy_above_hull_meV_per_atom": 105, "magnetic_order": "ferromagnetic", "kind_of_order_is_decided_in_this_method": false}, "notes_on_the_results": {"notes": ["The conductivity isn't settled, since the fitted force constants give imaginary phonons, among them one of 13i cm⁻¹ at q = (1/4, 0, −1/6) (in the Brillouin zone of P2_1/m), moving the atoms mostly along b, with 69% of its kinetic energy on O (38% on O5 and 15% on O4), 18% on P (10% on P2) and 14% on Fe, so the crystal may be unstable at 0 K in this method, though the error from the fit or the k-points can be as large in a soft mode.", "With the imaginary modes simply left out, phono3py gives 1.2 W/(m K) at 600 K, as a mean over directions, with principal values from 0.97 to 1.5. That is by relaxation times and tunnelling, and without four-phonon scattering. It may be far off, and counts as no value. In our test in DFT, five real crystals with modes of up to 110i cm⁻¹ came out at 0.3 to 1.9 times their measured conductivities.", "A separate calculation of its harmonic spectrum, by frozen waves, found no imaginary mode at its own wavevectors.", "The remaining notes are on the crystal's structure and ground state.", "Another structure of this formula, one from the Materials Project in space group P2_1/c, lies 8 meV per atom below the crystal.", "The magnetic order is undecided, since the lowest states are too close to rank with confidence.", "The crystal comes out as a metal with its U, which suits insulators: a U favours moments, and an order of charges or orbitals that would open a gap can be missed."]}, "run_times": {"this_property": ["Drawing of randomly displaced supercells: 2 s on 4 vCPUs (AMD EPYC).", "r²SCAN+U single point, 74 runs (spin-polarised): from 32 s (60 atoms, 18 k-points) to 3.8 min (100 atoms, 36 k-points) on 16 vCPUs (AMD EPYC), summing to 1.7 h.", "phono3py, harmonic phonons, after a fit of force constants to given forces (20 atoms, 315 q-points): 87 s on 16 vCPUs (AMD EPYC).", "phono3py, phonon Boltzmann transport by relaxation times with three-phonon scattering, after a fit of force constants to given forces (20 atoms, 315 q-points): 3.4 min on 16 vCPUs (AMD EPYC).", "Together these used 28 vCPU-hours."]}}